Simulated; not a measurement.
{"formula": "La3NiPt", "space_group": "C2/m", "property": "electric field gradients and quadrupole couplings", "method": {"name": "r²SCAN", "program": "our DFT code", "known_error": "These runs use our DFT code's usual PAW data, as the ground state did."}, "notes": ["The gradients are for atoms at rest. Vzz is the tensor's principal value of largest size. A coupling is the size of eQVzz/h, for the isotope's tabulated quadrupole moment Q (Stone, IAEA, INDC(NDS)-0833, 2021). A site's number counts its element's sites in the structure's order.", "Spin–orbit coupling is left out, which can move the gradients at and beside Pt. In our tests it moved some heavy elements' by next to nothing, and Bi's in Bi₂Se₃ by over half.", "At La1, La2, La3 and Ni, a coarser mesh of k-points may change the gradient by up to a quarter, or by 0.04 × 10²¹ V/m² where it is small.", "We haven't compared a gradient at Pt with measurement, so the known error doesn't cover it.", "The gradients are those of the magnetic state, whose order, uneven filling of the orbitals or slight distortion can give a site a gradient or an asymmetry that the structure's symmetry forbids. Where it makes a site's atoms differ, the largest is given. An NQR line leaves out the hyperfine field of that order, which would split it."], "caution": "Some of these results are doubtful; see the notes after them.", "structure": {"cell": {"a": 20.672, "b": 3.998, "c": 6.804, "beta": 101.76}, "sites": [["La", "4i", -0.0015, 0, 0.2505], ["La", "4i", 0.1834, 0, 0.1191], ["La", "4i", 0.3577, 0, 0.4268], ["Ni", "4i", 0.2347, 0, 0.6073], ["Pt", "4i", 0.4213, 0, 0.947]], "relaxed_in": "r²SCAN", "starting_structure": "a calculated one from the Alexandria database"}, "values": {"sites": {"La1": {"Vzz_1e21_V_per_m2": 12.7, "asymmetry": 0.87, "isotope": "139La", "quadrupole_coupling_size_MHz": 63.3, "highest_NQR_line_MHz": 12.5}, "La2": {"Vzz_1e21_V_per_m2": 5.97, "asymmetry": 0.43, "isotope": "139La", "quadrupole_coupling_size_MHz": 29.7, "highest_NQR_line_MHz": 6.25}, "La3": {"Vzz_1e21_V_per_m2": -6.73, "asymmetry": 0.48, "isotope": "139La", "quadrupole_coupling_size_MHz": 33.5, "highest_NQR_line_MHz": 7.01}, "Ni": {"Vzz_1e21_V_per_m2": 6.01, "asymmetry": 0.8, "isotope": "61Ni", "quadrupole_coupling_size_MHz": 23.5, "highest_NQR_line_MHz": 12.9}, "Pt": {"Vzz_1e21_V_per_m2": -26.5, "asymmetry": 0.51, "Vzz_axis": "along c"}}}, "ground_state": {"method": "r²SCAN", "program": "our DFT code", "energy_above_hull_meV_per_atom": 57, "magnetic_order": "ferromagnetic"}, "notes_on_the_results": {"notes": ["By Löwdin's projections in our DFT code, Pt's d orbitals hold 8.96 electrons, and dxy + dx²−y² − (dxz + dyz)/2 − dz² is −0.03, with z along the axis of Vzz. These counts move charge from anions to cations, so they compare only between sites with like neighbours, and to about 0.03 electron. A positive imbalance makes Vzz more positive, but uneven p orbitals, which aren't counted, often outweigh it.", "The gradient at Pt is what is left of large parts that cancel.", "The gradient at Ni is less sure than the known error says. In our repeats of gradients over 0.3 × 10²¹ V/m² that passed our other checks, our DFT code's and VASP's sizes differed by over a quarter at 17 of 48 sites of Ni, against 4% of the sites of most other elements.", "Where the asymmetry is near 1, Vzz's sign and axis say little.", "The remaining notes are on the crystal's structure and ground state.", "Another structure of this formula, one from Alexandria in space group P2_1/m, lies 22 meV per atom below the crystal.", "DFT often gives a metal weak moments that the real one lacks, so this one's may not be real."]}, "run_times": {"this_property": ["Our DFT code, r²SCAN single point with electric field gradients (10 atoms, 1,620 k-points, spin-polarised): 9.3 min on 16 vCPUs (Intel Xeon).", "Our DFT code, r²SCAN single point with electric field gradients on a coarser k-mesh as a check (10 atoms, 800 k-points, spin-polarised): 3.8 min on 16 vCPUs (Intel Xeon).", "Our DFT code, r²SCAN single point (10 atoms, 405 k-points, spin-polarised): 3.6 min on 16 vCPUs (Intel Xeon).", "Together these used 4.5 vCPU-hours."]}}